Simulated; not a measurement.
{"formula": "Cs4CaU3O12", "space_group": "Im-3m", "property": "refractive index and optical absorption", "method": {"name": "r²SCAN with spin–orbit coupling, by independent particles, with the shift that would give HSE06's gap without the coupling, and without excitons, local fields or phonons", "program": "dft", "known_error": "In our tests it missed 15 measured gaps of compounds of Tl, Pb or Bi by 0.4 eV on average, mostly too low, and eight refractive indices were 4% too high."}, "notes": ["Each transition is smeared by 0.1 eV, which limits how well an onset is placed.", "The remaining notes are on the crystal's structure and ground state.", "Where empty 5f levels set the gap, that in r²SCAN can be far narrower than a hybrid functional's, and we haven't tested it against measurement.", "With spin–orbit coupling a gap in r²SCAN is usually too narrow, so it needn't be nearer the real one than the gap without."], "caution": "Some of these results are doubtful; see the notes after them.", "values": {"refractive_index_at_long_wavelengths": 2.04, "electronic_permittivity": 4.16, "refractive_index_at_589_nm": 2.11, "abbe_number": 20, "onset_of_direct_absorption_at_1_per_μm_eV": 3.36, "onset_above_band_gap_eV": 0.26, "onset_of_direct_absorption_at_10_per_μm_eV": 3.9, "direct_absorption_at_589_nm_per_μm": 0, "efficiency_of_an_ideal_solar_cell_0.5_μm_thick_by_direct_absorption_percent": 2.0}, "structure": {"cell": {"a": 8.823}, "sites": [["Cs", "8c", 0.25, 0.25, 0.25], ["Ca", "2a", 0, 0, 0], ["U", "6b", 0, 0.5, 0.5], ["O", "12d", 0.25, 0, 0.5], ["O", "12e", 0.2793, 0, 0]], "relaxed_in": "r²SCAN", "starting_structure": "a calculated one from the Alexandria database"}, "ground_state": {"method": "r²SCAN", "program": "dft", "energy_above_hull_meV_per_atom": 37, "magnetic_order": "none"}, "notes_on_the_results": {"notes": ["Every transition is moved up by 1.46 eV, which without the coupling would make the least direct gap 3.66 eV, as in HSE06. The coupling narrows r²SCAN's least direct gap by 0.56 eV, to 1.64 eV, which the shift makes 3.10 eV. It narrows r²SCAN's band gap by 0.57 eV, and the same change turns the 3.66 eV in HSE06 into 3.09 eV. The calculated cell is nearly 4 copies of a smaller one, whose bands it folds together, so the least direct gap here may be an indirect gap of that smaller cell.", "Up to 10 eV, the mean ε₂, smoothed by 0.1 eV, has peaks of 3.0 at 5.5 eV and 3.3 at 7.7 eV.", "Sunlight (AM1.5G) offers 1.4 mA/cm² above the band gap of 3.09 eV, of which a film 500 nm thick on a mirror, with no reflection at its front, absorbs 0.8. With only the radiative loss of a perfect absorber with that gap, a film's efficiency would be 2.0%.", "Without the coupling, by the same functional and shift, absorption would reach 1 per μm at 3.78 eV, which is 0.12 eV above its band gap of 3.66 eV; the index at 589 nm would be 2.11; the Abbe number would be 21.0; a film's efficiency would be 0.4%.", "With an empty 5f shell, the real absorption can begin far under HSE06's gap. UO₃'s begins about 1 eV under it (Wei et al., Chem. Sci. 16, 6744, 2025), and uranyl salts absorb from 2.5 eV (Skrodzki et al., Sci. Rep. 8, 11629, 2018), though our HSE06 gives UO₂F₂ a gap of 5.0 eV. r²SCAN misplaces the f levels of uranium, so the transitions from or to them are unreliable.", "HSE06's own gap with the coupling is 2.92 eV, where this spectrum takes 3.09."]}, "run_times": {"this_property": ["HSE06 single point with band energies (20 atoms, 3×3×3 k-mesh, bands at 3 k-points): 70 s on 16 vCPUs (Intel Xeon).", "r²SCAN+SOC single point with band energies (20 atoms, 3×3×3 k-mesh, with a search for the band edges over many further k-points): 14 s on 16 vCPUs (Intel Xeon).", "r²SCAN+SOC single point with independent-particle optics (20 atoms, 4×4×4 k-mesh, 24×24×24 k-mesh for the optics, 220 empty bands): 98 min on 32 vCPUs (Intel Xeon).", "r²SCAN single point with independent-particle optics (20 atoms, 4×4×4 k-mesh, 24×24×24 k-mesh for the optics, 190 bands): 2.8 min on 16 vCPUs (Intel Xeon).", "r²SCAN single point with independent-particle optics (20 atoms, 4×4×4 k-mesh, 190 bands, k·p interpolation between the k-points): 61 s on 4 vCPUs (Intel Xeon).", "Together these used 53 vCPU-hours."]}}